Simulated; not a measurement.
{"formula": "LaPO4", "space_group": "I4_1/amd", "property": "refractive index and optical absorption", "method": {"name": "r²SCAN by independent particles, moved to HSE06's gap, without excitons, local fields, phonons or spin–orbit coupling", "program": "dft", "known_error": "In our tests on 54 crystals with direct gaps over 1.2 eV, it missed the refractive index measured below the gap by 3% on average, while Abbe numbers were about a quarter too high, and absorption near the edge was often only half the measured."}, "notes": ["r²SCAN misplaces the f levels of La, so the transitions from or to them are unreliable.", "The onsets share the error of HSE06's gap. In our tests on 19 crystals other than halides to which it gave over 6 eV, HSE06 missed the measured gap, mostly an edge of absorption, by 0.65 eV on average, and was usually too narrow.", "The remaining notes are on the crystal's structure and ground state.", "The gap in r²SCAN is typically 20 to 30% too narrow, by our tests."], "structure": {"origin_choice": 2, "cell": {"a": 7.233, "c": 6.326}, "sites": [["La", "4a", 0, 0.75, 0.125], ["P", "4b", 0, 0.25, 0.375], ["O", "16h", 0, 0.0811, 0.2255]], "relaxed_in": "r²SCAN", "starting_structure": "a calculated one from the Open Quantum Materials Database"}, "values": {"refractive_index_at_long_wavelengths": 1.72, "electronic_permittivity": 2.95, "refractive_index_at_589_nm": 1.73, "refractive_index_at_589_nm_by_polarisation": {"across c": 1.71, "along c": 1.78}, "birefringence_at_long_wavelengths": 0.073, "birefringence_at_589_nm": 0.076, "abbe_number": 69, "onset_of_direct_absorption_at_1_per_μm_eV": 7.4, "onset_above_band_gap_eV": 0.1, "onset_of_direct_absorption_at_10_per_μm_eV": 7.55, "direct_absorption_at_589_nm_per_μm": 0, "efficiency_of_an_ideal_solar_cell_0.5_μm_thick_by_direct_absorption_percent": 0.0}, "measured": ["Measured on LaPO4 (monazite, P21/c): refractive index 1.787 (at 589 nm, middle principal value).", "Measured on LaPO4 (monazite, P21/c): refractive index 1.785 (at 589 nm, least principal value).", "Measured on LaPO4 (monazite, P21/c): refractive index 1.84 (at 589 nm, greatest principal value)."], "ground_state": {"method": "r²SCAN", "program": "dft", "energy_above_hull_meV_per_atom": 42, "magnetic_order": "none"}, "notes_on_the_results": {"notes": ["Every transition is moved up by 1.81 eV, which makes the least direct gap 7.29 eV, as in HSE06. That is also its band gap.", "The transition across r²SCAN's least direct gap, at Γ, is forbidden or nearly so: its Kane energy 2|p|²/m is under 0.01 eV. The first transition at that point whose mean Kane energy is 1 eV or more lies 0.74 eV higher.", "Some polarisation reaches 1 per μm at 7.39 eV, and at 7.53 eV all of them do, a spread of 0.14 eV. By axis, it is first reached at 7.39 eV across c and 7.53 eV along c.", "Up to 14 eV, the mean ε₂, smoothed by 0.1 eV, has 5 peaks, of which the lowest in energy and the most prominent are 1.5 at 7.8 eV, 2.0 at 9.2 eV, 3.9 at 10.3 eV and 4.0 at 12.4 eV.", "The remaining notes are on the crystal's structure and ground state.", "The crystal lies 42 meV per atom above another structure of this formula, a measured one (COD 9001647) in space group P2_1/c."]}, "run_times": {"this_property": ["HSE06 single point with band energies (12 atoms, 3×3×3 k-mesh, bands at 7 k-points): 7 s on 16 vCPUs (AMD EPYC).", "r²SCAN single point with independent-particle optics (12 atoms, 5×5×5 k-mesh, 101 bands, k·p interpolation between the k-points): 47 s on 4 vCPUs (AMD EPYC).", "r²SCAN single point with independent-particle optics (12 atoms, 5×5×5 k-mesh, 1 k-point for the optics, 48 empty bands): 16 s on 4 vCPUs (Intel Xeon).", "Together these used 6.1 vCPU-minutes."]}}